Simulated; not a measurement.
{"formula": "CsMoO3(IO3)", "space_group": "Pna2_1", "property": "piezoelectric response", "method": {"name": "r²SCAN, from the Berry phases and stresses of strained cells, the Born charges and the vibrations at Γ, at 0 K", "program": "dft", "known_error": "In our tests of r²SCAN on three crystals like wurtzite, d₃₃ was 2 to 20% from the measured one, and a soft crystal's coefficients, or those whose electrons' and atoms' parts largely cancel, can be much further off."}, "notes": ["The coefficients are the independent ones of one domain, in Voigt's notation, with x along a and y in the plane of a and b. e is for a held strain, and d for a free crystal. Both change sign in the inverted crystal.", "The values leave out spin–orbit coupling.", "The remaining notes are on the crystal's structure and ground state.", "The gap in r²SCAN is typically 20 to 30% too narrow, by our tests."], "structure": {"cell": {"a": 7.926, "b": 10.492, "c": 7.44}, "sites": [["Cs", "4a", 0.0151, 0.1225, 0], ["Mo", "4a", 0.0063, 0.4718, 0.2302], ["I", "4a", 0.2255, 0.7393, 0.0571], ["O", "4a", 0.0569, 0.51, 0.9683], ["O", "4a", 0.0727, 0.1582, 0.5457], ["O", "4a", 0.1385, 0.6425, 0.671], ["O", "4a", 0.1399, 0.6546, 0.2544], ["O", "4a", 0.1896, 0.3862, 0.2619], ["O", "4a", 0.2165, 0.3835, 0.6767]], "relaxed_in": "r²SCAN", "starting_structure": "a measured one from the Crystallography Open Database"}, "values": {"largest_longitudinal_e_C_per_m2": 2.49, "largest_longitudinal_d_pC_per_N": 35.2, "largest_shear_d_pC_per_N": 31.7, "size_of_hydrostatic_d_pC_per_N": 19.1, "largest_longitudinal_g_mV_m_per_N": 138, "largest_thickness_coupling_k2_percent": 31.2, "largest_shear_thickness_coupling_k2_percent": 19.8, "largest_clamped_film_e31f_C_per_m2": 0.52, "largest_harvesting_figure_GPa": 1.1, "e_C_per_m2": {"e15": 0.45, "e24": 0.64, "e31": 0.13, "e32": 0.17, "e33": 2.49}, "d_pC_per_N": {"d15": 24.7, "d24": 29.3, "d31": -9.6, "d32": -6.5, "d33": 35.2}, "elastic_constants_GPa": {"C11": 49.6, "C12": 18.0, "C13": 20.5, "C22": 68.6, "C23": 22.4, "C33": 80.6, "C44": 21.8, "C55": 18.2, "C66": 13.2}}, "ground_state": {"method": "r²SCAN", "program": "dft", "energy_above_hull_meV_per_atom": 0, "magnetic_order": "none"}, "notes_on_the_results": {"notes": ["The longitudinal e is largest in size along c, at +2.49 C/m². Of that, 0.00 comes from the electrons with the atoms held, and +2.49 from the atoms' shifts.", "A plate's most nearly longitudinal thickness vibration has a coupling k² of up to 31.2%, with the plate's normal along c. Along it, the static permittivity with the cell held is 19.2, and the stiffness against stretching is 81 GPa. A shear thickness vibration's k² is up to 19.8%, with the normal along b. Its motion is along (x, y, z) = (0.00, 0.00, 1.00), with an e of 0.64 C/m² in size and a stiffness at zero field of 21.8 GPa. The static permittivity along that normal is 8.6.", "In a film that its substrate holds in the plane, the transverse coefficient e₃₁,f, which is the charge on its faces for a stretch in the plane, is up to 0.52 C/m² in size, with the film's normal along c. With that normal, e₃₁,f is −0.52 C/m² for a stretch along (x, y, z) = (0.00, 1.00, 0.00), against −0.51 for one across that. Of the −0.52, +0.15 comes from the electrons with the atoms held, and −0.67 from the atoms' shifts. The harvesting figure e₃₁,f²/ε is up to 1.1 GPa, with the normal along c, where the film's relative permittivity is 27.9.", "In size, the largest longitudinal d is 35.2 pC/N, along c. The largest voltage coefficient g of a plate with electrodes on its faces, which is d over the free crystal's permittivity, both along its normal, is 138 mV m/N, along c. The largest shear coefficient of any cut is 31.7 pC/N in size, with the field along (x, y, z) = (0.73, 0.00, 0.68), and the shear in a plane that contains the field. The hydrostatic coefficient, which is the polarisation that an equal pressure on all sides gives, is 19.1 pC/N in size. For a field along the polar axis, in whichever sense gives the larger result, the least of the three principal strain coefficients is −9.6 pC/N."]}, "run_times": {"this_property": ["r²SCAN DFPT Γ-point phonons, permittivity and Born charges with their ground state (36 atoms, 24 k-points, further k-points of its own for the field's response): 6.5 min on 16 vCPUs (Intel Xeon).", "r²SCAN single point with Berry-phase polarisation, 7 runs (36 atoms, 48 k-points): 32 to 46 s each on 16 vCPUs (Intel Xeon), summing to 4.4 min.", "Together these used 2.9 vCPU-hours."]}}